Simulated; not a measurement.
{"series": "recombinative desorption, as the reaction changes (crystal: Ge; face: (001)-2×1; cover of the other sites: none; site: the two atoms of one dimer; strain: strained by −3.0% in its plane)", "what_changes": "the reaction", "about": "These values are gathered from the members' own records, and the series may have further members that aren't given here. A pair of members is compared in the methods that have both. The methods disagree on it if two put it in opposite orders, each by more than any stated margin, and it's otherwise too close to tell if one is within that margin. Signs are counted likewise. A percentage is null where the mean size is within the margin. Agreement between methods doesn't show that they're right.", "quantities": [{"quantity": "the barrier from the lowest earlier minimum on the surface to the saddle, in eV", "methods_and_checks": ["Plane-wave PAW DFT on slabs in the DFT code, with no zero-point terms. A learned potential proposed the structures, r²SCAN+rVV10 converged them, and any other method is a single point on those. This sort of step missed our check against measurements. Against 6 measured barriers to the desorption of H₂ from Si, Ge and diamond, and of HCl and HBr from Ge, with zero-point terms added and the lowest of our mechanisms for each, r²SCAN+rVV10 was off by 0.33 eV on average (15% of their mean size), and too high in 4. On the same structures the error was 0.34 eV (15%) in HSE06-D3(BJ), 0.43 eV (19%) in rev-vdW-DF2, 0.49 eV (21%) in RPBE. Of 8 differences over 0.3 eV between those cases, r²SCAN+rVV10 had the right sign in 8, and was off by 0.63 eV (39%) on average. Most of the references rest on desorption peaks with an assumed prefactor, and are uncertain by about 15%. The largest misses, on diamond, are each for one mechanism. RPBE has no dispersion term, so can put a state that dispersion binds, as it does a large adsorbed molecule, far too high. The methods' agreement is therefore also counted without it."], "members": [{"member": "Cl* + H* → HCl(g), at the two atoms of one dimer (Ge–Cl and Ge–H)", "r²SCAN+rVV10": 1.64, "HSE06-D3(BJ)": 1.65, "rev-vdW-DF2": 1.4, "RPBE": 1.43}, {"member": "H* + H* → H₂(g), at the two atoms of one dimer (Ge–H and Ge–H)", "note": "Its own record lists a doubt.", "r²SCAN+rVV10": 1.97, "HSE06-D3(BJ)": 1.97, "rev-vdW-DF2": 1.69, "RPBE": 1.73}], "agreement": {"margin": 0.03, "all methods but RPBE": {"on_each_member's_sign": {"agree": 2, "disagree": 0}, "on_each_pair's_order": {"agree": 1, "disagree": 0}}, "all methods": {"on_each_member's_sign": {"agree": 2, "disagree": 0}, "on_each_pair's_order": {"agree": 1, "disagree": 0}}, "HSE06-D3(BJ) against r²SCAN+rVV10": {"on_each_member's_sign": {"agree": 2, "disagree": 0}, "on_each_pair's_order": {"agree": 1, "disagree": 0}, "mean_difference": 0.005, "mean_absolute_difference_as_percent_of_the_mean_size": 0.3, "mean_absolute_difference_in_changes_between_members_as_percent_of_their_mean_size": 3.0}, "rev-vdW-DF2 against r²SCAN+rVV10": {"on_each_member's_sign": {"agree": 2, "disagree": 0}, "on_each_pair's_order": {"agree": 1, "disagree": 0}, "mean_difference": -0.26, "mean_absolute_difference_as_percent_of_the_mean_size": 14.4, "mean_absolute_difference_in_changes_between_members_as_percent_of_their_mean_size": 12.1}, "RPBE against r²SCAN+rVV10": {"on_each_member's_sign": {"agree": 2, "disagree": 0}, "on_each_pair's_order": {"agree": 1, "disagree": 0}, "mean_difference": -0.225, "mean_absolute_difference_as_percent_of_the_mean_size": 12.5, "mean_absolute_difference_in_changes_between_members_as_percent_of_their_mean_size": 9.1}}}, {"quantity": "the largest rise on the whole way from the reactants to the products, any desorption included, in eV", "methods_and_checks": ["Plane-wave PAW DFT on slabs in the DFT code, with no zero-point terms. A learned potential proposed the structures, r²SCAN+rVV10 converged them, and any other method is a single point on those. This sort of step missed our check against measurements. Against 6 measured barriers to the desorption of H₂ from Si, Ge and diamond, and of HCl and HBr from Ge, with zero-point terms added and the lowest of our mechanisms for each, r²SCAN+rVV10 was off by 0.33 eV on average (15% of their mean size), and too high in 4. On the same structures the error was 0.34 eV (15%) in HSE06-D3(BJ), 0.43 eV (19%) in rev-vdW-DF2, 0.49 eV (21%) in RPBE. Of 8 differences over 0.3 eV between those cases, r²SCAN+rVV10 had the right sign in 8, and was off by 0.63 eV (39%) on average. Most of the references rest on desorption peaks with an assumed prefactor, and are uncertain by about 15%. The largest misses, on diamond, are each for one mechanism. RPBE has no dispersion term, so can put a state that dispersion binds, as it does a large adsorbed molecule, far too high. The methods' agreement is therefore also counted without it."], "members": [{"member": "Cl* + H* → HCl(g), at the two atoms of one dimer (Ge–Cl and Ge–H)", "r²SCAN+rVV10": 1.91, "HSE06-D3(BJ)": 1.87, "rev-vdW-DF2": 1.55, "RPBE": 1.43}, {"member": "H* + H* → H₂(g), at the two atoms of one dimer (Ge–H and Ge–H)", "note": "Its own record lists a doubt.", "r²SCAN+rVV10": 1.97, "HSE06-D3(BJ)": 1.97, "rev-vdW-DF2": 1.69, "RPBE": 1.73}], "agreement": {"margin": 0.03, "all methods but RPBE": {"on_each_member's_sign": {"agree": 2, "disagree": 0}, "on_each_pair's_order": {"agree": 1, "disagree": 0}}, "all methods": {"on_each_member's_sign": {"agree": 2, "disagree": 0}, "on_each_pair's_order": {"agree": 1, "disagree": 0}}, "HSE06-D3(BJ) against r²SCAN+rVV10": {"on_each_member's_sign": {"agree": 2, "disagree": 0}, "on_each_pair's_order": {"agree": 1, "disagree": 0}, "mean_difference": -0.02, "mean_absolute_difference_as_percent_of_the_mean_size": 1.0, "mean_absolute_difference_in_changes_between_members_as_percent_of_their_mean_size": 66.7}, "rev-vdW-DF2 against r²SCAN+rVV10": {"on_each_member's_sign": {"agree": 2, "disagree": 0}, "on_each_pair's_order": {"agree": 1, "disagree": 0}, "mean_difference": -0.32, "mean_absolute_difference_as_percent_of_the_mean_size": 16.5, "mean_absolute_difference_in_changes_between_members_as_percent_of_their_mean_size": 133.3}, "RPBE against r²SCAN+rVV10": {"on_each_member's_sign": {"agree": 2, "disagree": 0}, "on_each_pair's_order": {"agree": 1, "disagree": 0}, "mean_difference": -0.36, "mean_absolute_difference_as_percent_of_the_mean_size": 18.6, "mean_absolute_difference_in_changes_between_members_as_percent_of_their_mean_size": 400.0}}}, {"quantity": "the reaction energy, in eV", "methods_and_checks": ["Plane-wave PAW DFT on slabs in the DFT code, with no zero-point terms. A learned potential proposed the structures, r²SCAN+rVV10 converged them, and any other method is a single point on those. This sort of step missed our check against measurements. Against 6 measured barriers to the desorption of H₂ from Si, Ge and diamond, and of HCl and HBr from Ge, with zero-point terms added and the lowest of our mechanisms for each, r²SCAN+rVV10 was off by 0.33 eV on average (15% of their mean size), and too high in 4. On the same structures the error was 0.34 eV (15%) in HSE06-D3(BJ), 0.43 eV (19%) in rev-vdW-DF2, 0.49 eV (21%) in RPBE. Of 8 differences over 0.3 eV between those cases, r²SCAN+rVV10 had the right sign in 8, and was off by 0.63 eV (39%) on average. Most of the references rest on desorption peaks with an assumed prefactor, and are uncertain by about 15%. The largest misses, on diamond, are each for one mechanism. RPBE has no dispersion term, so can put a state that dispersion binds, as it does a large adsorbed molecule, far too high. The methods' agreement is therefore also counted without it."], "members": [{"member": "Cl* + H* → HCl(g), at the two atoms of one dimer (Ge–Cl and Ge–H)", "r²SCAN+rVV10": 1.91, "HSE06-D3(BJ)": 1.87, "rev-vdW-DF2": 1.55, "RPBE": 1.22}, {"member": "H* + H* → H₂(g), at the two atoms of one dimer (Ge–H and Ge–H)", "note": "Its own record lists a doubt.", "r²SCAN+rVV10": 1.2, "HSE06-D3(BJ)": 1.17, "rev-vdW-DF2": 0.78, "RPBE": 0.64}], "agreement": {"margin": 0.03, "all methods but RPBE": {"on_each_member's_sign": {"agree": 2, "disagree": 0}, "on_each_pair's_order": {"agree": 1, "disagree": 0}}, "all methods": {"on_each_member's_sign": {"agree": 2, "disagree": 0}, "on_each_pair's_order": {"agree": 1, "disagree": 0}}, "HSE06-D3(BJ) against r²SCAN+rVV10": {"on_each_member's_sign": {"agree": 2, "disagree": 0}, "on_each_pair's_order": {"agree": 1, "disagree": 0}, "mean_difference": -0.035, "mean_absolute_difference_as_percent_of_the_mean_size": 2.3, "mean_absolute_difference_in_changes_between_members_as_percent_of_their_mean_size": 1.4}, "rev-vdW-DF2 against r²SCAN+rVV10": {"on_each_member's_sign": {"agree": 2, "disagree": 0}, "on_each_pair's_order": {"agree": 1, "disagree": 0}, "mean_difference": -0.39, "mean_absolute_difference_as_percent_of_the_mean_size": 25.1, "mean_absolute_difference_in_changes_between_members_as_percent_of_their_mean_size": 8.5}, "RPBE against r²SCAN+rVV10": {"on_each_member's_sign": {"agree": 2, "disagree": 0}, "on_each_pair's_order": {"agree": 1, "disagree": 0}, "mean_difference": -0.625, "mean_absolute_difference_as_percent_of_the_mean_size": 40.2, "mean_absolute_difference_in_changes_between_members_as_percent_of_their_mean_size": 18.3}}}]}